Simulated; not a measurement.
{"formula": "V2FeB2", "space_group": "P4/mbm", "property": "altermagnetism and spin splitting", "method": {"name": "r²SCAN", "program": "dft", "known_error": "Its classing of a given order agreed with a second analysis for all 137 antiferromagnets in our tests, and r²SCAN overstated the largest splitting by 40% in the one metal that we set against photoemission (Yang et al., arXiv:2405.12575)."}, "notes": ["The remaining notes are on the crystal's structure and ground state.", "r²SCAN puts the magnetic metals Cr, Fe and Co too low in energy beside many of their compounds, so one that has been made can seem unstable, most of all where that element is among its competing phases.", "r²SCAN can give a metal moments that are too large, or that the real one lacks, and can choose the wrong order."], "values": {"is_altermagnet": true, "largest_spin_moment_within_a_sphere_μB": 2.12, "wave_type": "g", "mean_splitting_in_the_top_1_eV_of_filled_states_eV": 0.034, "mean_splitting_in_the_bottom_1_eV_of_empty_states_eV": 0.051, "largest_splitting_in_those_filled_states_eV": 0.233, "largest_spin_polarisation_of_a_current_percent": 0, "is_clearly_below_other_sorts_of_order": null, "best_other_order_less_best_altermagnet_meV_per_magnetic_atom": 12}, "structure": {"cell": {"a": 5.56, "c": 3.032}, "sites": [["V", "4g", 0.178, 0.678, 0], ["Fe", "2b", 0, 0, 0.5], ["B", "4h", 0.3879, 0.8879, 0.5]], "relaxed_in": "r²SCAN", "starting_structure": "a calculated one from the Alexandria database"}, "ground_state": {"method": "r²SCAN", "program": "dft", "energy_above_hull_meV_per_atom": 51, "magnetic_order": "antiferromagnetic"}, "notes_on_the_results": {"notes": ["In the calculated order, spins are parallel out to 3.03 Å, and opposed in all of the Fe–Fe pairs at 3.93 Å and in all at 4.96 Å. The real crystal's pattern can be another.", "It is an altermagnet, of g-wave type. No translation or inversion takes one spin's atoms to the other's, but a twofold rotation does. So the two spins' bands are split, with a sign that changes across four surfaces through Γ. Of the orders that were searched, the best that isn't an altermagnet lies 12 meV per Fe higher. That compares the best order of each sort on the structure and k-points of the search's rougher runs, and so leaves out what each gains by relaxing. An order that alternates from cell to cell is no altermagnet. For each of the 5 distinct ways to double the cell, the one that is most like this order was also run, with no atom moved from this order's own relaxed structure. The lowest of those, which alternates across the (110) planes, lies 12 meV per Fe higher. The energy that is given for the best other order counts the lowest of the doubled cells too.", "The splittings leave out spin–orbit coupling, and are between each band and the same band of the other spin at its k-point. A mean splitting is over a mesh of 1,009 k-points that is skewed to keep off the planes where symmetry allows no splitting. The largest splitting found in the top 1 eV of the filled states is 0.23 eV, between −0.07 and +0.16 eV from the Fermi level, at a point near k = (0.36, 0.21, 0.18). Bands are paired in order of energy, which understates a splitting where they cross. By its symmetry, a current is unpolarised in every direction. Here k is in the reciprocal axes of the conventional cell."]}, "run_times": {"this_property": ["r²SCAN single point with band energies (10 atoms, 980 k-points, bands at 504 k-points, spin-polarised): 24 s on 16 vCPUs (Intel Xeon).", "r²SCAN single point, 2 runs (spin-polarised): 18 s (10 atoms, 384 k-points) and 38 s (20 atoms, 192 k-points) on 4 vCPUs (Intel Xeon).", "r²SCAN single point, 4 runs (20 atoms, 192 k-points, spin-polarised): 14 to 29 s each on 16 vCPUs (Intel Xeon), summing to 92 s.", "Together these used 35 vCPU-minutes."]}}